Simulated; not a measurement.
{"property": "XPS core-level shifts at a defect", "host": "In₀.₅Ga₀.₅As, with In and Ga in alternate (001) planes (the real alloy is mostly random)", "formula": "InGaAs2", "space_group": "P-4m2", "defect": "a vacancy of In next to an interstitial H", "symbol": "v_In–H_i(-2)", "charge": -2, "series": ["Core-level shifts of the host's atoms around an interstitial guest next to a vacancy of In in In₀.₅Ga₀.₅As, with In and Ga in alternate (001) planes (the real alloy is mostly random)"], "method": "Every value is calculated by DFT, and not measured, in the plane-wave PAW program VASP 6.6.1. The cell has 216 sites, on a lattice from r²SCAN in our DFT code, with one mean-value k-point, a cutoff of 410 eV, a finer grid for the density than usual and the PAW files As_GW, Ga_GW, H and In. The Ga that gets a hole has Ga_d_GW instead, whose d shell is in the valence, both with the hole and without, but not in the relaxation or the table of atoms. The start is the lowest state of this charge in an earlier search of many sites, shapes and spins, in r²SCAN and HSE06. Its relaxation is in the meta-GGA r²SCAN, as a closed shell. That state's bonds, charges and core levels are used to choose at most three atoms, within 5.5 Å of the defect. On that structure, r²SCAN, the screened hybrid HSE06 and the GGA PBEsol give each one's binding energy as the difference of two total energies (ΔSCF), without and with a whole core hole. Its electron leaves the cell, the valence electrons relax, and the atoms and the other core electrons are held. The hole has no spin, and there is no spin–orbit coupling. Such an energy holds a constant of the PAW file, so only its shift is given, from a reference in the same supercell. Our own code aligns each cell with the perfect one by its far atoms' core levels, and takes out the potential of a charged defect's images, as Kumagai and Oba's point charges (Phys. Rev. B 89, 195205) in the crystal's calculated static permittivity. Bader charges are from critic2, with the smooth valence density summed in the whole density's basins, so they can differ from all-electron ones. The warm-ups start from neutral atoms' density, which in a charged cell draws a harmless warning from VASP's mixer (BRMIX).", "definitions": "A positive shift is to a higher binding energy. It's that between two peaks of one sample, with one Fermi level, in the limit of few defects. A defect that moves the Fermi level also moves all the peaks together, which isn't counted. A charged defect's own potential is counted, with no screening by free carriers or by a nearby defect of the other sign. The initial-state part is from the Kohn–Sham core level in the ground state, and the screening part is the rest, which is negative where the electrons screen the hole better than at the reference. The final state is the one that an SCF with a closed shell reached, and there are no satellites, widths or intensities. Few atoms lie beside a dilute defect, so a shift doesn't show that its peak could be seen. A small v is a vacancy.", "lab_check": "This method missed its lab check, whose mark was a mean miss of 25%. On 36 shifts of a host's atom with one or two known bonds changed, r²SCAN's mean miss was 0.63 eV, or 56% of the measured shifts' mean size (59% in HSE06 and 52% in PBEsol). Of the 34 that were measured at 0.3 eV or more, it gave 33 the right sign and 1 almost no shift, but it gave the smaller shift of Si–H in silicon the wrong sign. All are lines of O, C, Si, Ge or As, so no metal's line was checked, and none was measured at a lone defect in a bulk crystal. They are of the same bond at a surface, at an interface or in a film, where its strain, screening and charge differ. Our shift was too large in 13 of the 14 where our defect was charged (mostly O–H), and too small in 15 of the 22 where it was neutral. On 6 shifts between two forms of a guest, mostly in heavily doped or implanted samples, r²SCAN's mean miss was 2.55 eV (89%), with every sign right. Most of that miss is from two shifts in SiO₂ between forms of opposite charge, which it made about 2.5 times too large.", "known_error": "In our tests in r²SCAN, a cell about twice as large moved 35 shifts at 16 charged defects by a mean 0.02 eV (1.5% of their mean size) and at most 0.08, and 12 shifts at 6 neutral ones by a mean 0.04 eV (6%) and at most 0.15, at a deep defect in silicon. A cutoff of 600 eV with harder PAW files for the light elements moved 20 shifts by a mean 0.01 eV (0.7%). Like atoms' core levels in the perfect cells differ by up to 0.04 eV, and mostly by under 0.01, so a shift of under 0.1 eV means little. Searching 61 defects again, with three times the random moves, found a lower state at 7 of their 183 stable charges (4%).", "notes": ["H has no core level.", "With one k-point, atoms that should be alike beside a deep defect in silicon can differ in their places and shifts, and the most shifted of them is the one given. This host's narrow gap probably gives it the same error.", "This PAW file for As freezes the shallow 3d shell that holds the hole, which can put its shifts off, above all beside O or F. "], "lines": [{"line": "As 3d", "atom": "As2", "which": "an As that is bonded to H, and is on or near a site of its own, 1.5 Å from the nearest part of the defect", "neighbours_in_r²SCAN": "1 H at 1.51 Å, 2 Ga at 2.49 Å and 1 In at 2.64 Å", "Bader_charge_in_r²SCAN_e": -0.28, "against": "the line of As in the perfect crystal", "shift_eV": {"r²SCAN": 0.04, "HSE06": 0.0, "PBEsol": -0.02}, "agreement_between_methods": "The three methods agree that it's within 0.1 eV of zero. They span 0.06 eV.", "parts_in_r²SCAN_eV": {"initial_state": -0.17, "screening": 0.21}, "alignment_and_images_included_in_r²SCAN_eV": -0.35, "reference_sites_in_r²SCAN": [{"neighbours": "2 Ga at 2.48 Å and 2 In at 2.63 Å", "Bader_charge_e": -0.69}]}, {"line": "As 3d", "atom": "As4", "which": "of the As at and around the defect, the one with the largest initial-state shift, which is on or near a site of its own, 2.3 Å from the nearest part of the defect", "neighbours_in_r²SCAN": "2 Ga at 2.44 to 2.45 Å and 1 In at 2.61 Å", "Bader_charge_in_r²SCAN_e": -0.54, "against": "the line of As in the perfect crystal", "shift_eV": {"r²SCAN": -0.92, "HSE06": -0.95, "PBEsol": -0.84}, "agreement_between_methods": "The three methods agree on the sign. They span 0.11 eV, or 12% of their mean size.", "parts_in_r²SCAN_eV": {"initial_state": -0.91, "screening": -0.01}, "alignment_and_images_included_in_r²SCAN_eV": -0.35, "reference_sites_in_r²SCAN": [{"neighbours": "2 Ga at 2.48 Å and 2 In at 2.63 Å", "Bader_charge_e": -0.69}]}, {"line": "Ga 2p", "atom": "Ga17", "which": "of the Ga at and around the defect, the one with the largest initial-state shift, which is on or near a site of its own, 4.1 Å from the nearest part of the defect", "neighbours_in_r²SCAN": "4 As at 2.44 to 2.52 Å", "Bader_charge_in_r²SCAN_e": 0.64, "against": "the line of Ga in the perfect crystal", "shift_eV": {"r²SCAN": -0.58, "HSE06": -0.59, "PBEsol": -0.54}, "agreement_between_methods": "The three methods agree on the sign. They span 0.05 eV, or 9% of their mean size.", "parts_in_r²SCAN_eV": {"initial_state": -0.57, "screening": -0.01}, "alignment_and_images_included_in_r²SCAN_eV": -0.34, "reference_sites_in_r²SCAN": [{"neighbours": "4 As at 2.48 Å", "Bader_charge_e": 0.68}]}], "structure_in_r²SCAN": {"shape": "One H lies between the sites, with 1 As at 1.51 Å. A 4-fold site of In is empty, 1.23 Å from the H.", "largest_force_eV_per_Å": 0.03, "triplet_above_the_closed_shell_at_this_structure_and_k_point_eV": 1.14, "nearest_and_most_shifted_atoms": {"columns": "atom, x, y and z (Å from the defect's middle), Bader charge (e), and initial-state shift (eV; As 3d, Ga 2p and In 3d) from its own site in the perfect crystal, or for one of the defect's own atoms from its reference. The initial-state shifts of Ga and In are rough here, with the d shell frozen, which has moved them by up to 0.6 eV, or more than their size", "rows": ["H1 0.439 0.005 -0.430 -0.16 –", "As2 1.712 -0.002 -1.246 -0.28 -0.17", "As3 -0.439 1.727 1.849 -0.54 -0.89", "As4 -0.433 -1.738 1.869 -0.54 -0.91", "As5 -2.191 0.002 -1.006 -0.56 -0.91", "Ga6 1.620 2.110 -2.556 +0.67 -0.34", "Ga7 1.619 -2.118 -2.554 +0.67 -0.33", "In8 3.698 -0.001 0.496 +0.70 -0.28", "In9 -0.459 -3.983 0.539 +0.68 -0.49", "In10 -4.420 -0.002 0.356 +0.69 -0.50", "In11 -0.461 3.978 0.533 +0.68 -0.50", "Ga12 -2.391 2.050 3.306 +0.65 -0.56", "Ga13 1.486 2.060 3.329 +0.64 -0.55", "Ga14 -2.388 -2.072 3.312 +0.65 -0.56", "Ga15 -2.533 -1.956 -2.439 +0.64 -0.54", "Ga16 -2.533 1.951 -2.444 +0.64 -0.55", "Ga17 1.490 -2.085 3.338 +0.64 -0.56"]}, "primitive_cell_Å": ["4.1530 0.0000 0.0000", "0.0000 4.1530 0.0000", "0.0000 0.0000 5.9224"], "supercell_matrix": [[3, -3, 0], [3, 3, 0], [0, 0, 3]], "nearest_image_Å": 17.6}, "run_times": ["r²SCAN relaxation in VASP, with core levels and a triplet's single point (216 atoms): 2,245 s on 16 vCPUs (AMD EPYC).", "r²SCAN relaxation of the perfect cell in VASP, with core levels (216 atoms): 1,506 s on 16 vCPUs (AMD EPYC).", "r²SCAN single point in VASP, and its Bader charges in critic2, 2 runs (216 atoms): 931 to 1,172 s each on 16 vCPUs (AMD EPYC, Intel Xeon).", "r²SCAN single points without a core hole and with each, in VASP, from a semilocal warm-up, 4 runs (216 atoms): 770 to 3,031 s each on 16 vCPUs (AMD EPYC).", "HSE06 single point without a core hole, in VASP, from a semilocal warm-up, 4 runs (216 atoms): 2,368 to 3,638 s each on 16 vCPUs (AMD EPYC, Intel Xeon).", "HSE06 single point with a core hole, in VASP, from a semilocal warm-up, 5 runs (216 atoms): 2,350 to 3,719 s each on 16 vCPUs (AMD EPYC).", "PBEsol single points without a core hole and with each, in VASP, from a semilocal warm-up, 4 runs (216 atoms): 513 to 1,661 s each on 16 vCPUs (AMD EPYC, Intel Xeon).", "PBEsol single point without a core hole, in VASP, from a semilocal warm-up (216 atoms): 262 s on 16 vCPUs (AMD EPYC)."]}